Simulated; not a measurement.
{"formula": "Sr3AlAs3", "space_group": "Cmce", "property": "lattice thermal conductivity", "of": {"temperature_K": 300}, "method": {"name": "the phonons' Boltzmann equation with three-phonon, four-phonon and isotope scattering, and wave-like tunnelling between branches, on forces from r²SCAN+rVV10", "program": "The DFT code, phono3py 4.13 and FourPhonon 1.3, with our own scripts for the force constants", "known_error": "In our test of r²SCAN near 300 K on 44 crystals that are bonded in three dimensions, it lay typically 13% above single crystals' measured values and 50% above polycrystals', and one in ten was off by a factor of 2."}, "notes": ["The conductivity is a mean over directions, for the perfect lattice as it is at 0 K, whether or not that survives to this temperature.", "The force constants were fitted to the forces in 50 randomly displaced supercells, with Born charges found by perturbation theory with r²SCAN.", "The strongest bonds set the cubic forces' share, which says little of a loosely held atom.", "The carriers' medians are weighted by the heat that each mode carries, and that of the free path needn't be the product of the other two. These medians follow whichever modes still carry the heat, so more scattering can raise them.", "Branches are counted from the lowest at each wavevector.", "The phonons' mesh has 210 wavevectors, and a listed mode's share of the heat is that of all its equivalent wavevectors together. The modes nearest Γ also stand for the longer waves that the mesh misses, so their shares, and those of the lowest frequencies, depend on the mesh.", "Tunnelling between branches is in the conductivity, and is left out of the shares of the heat and of the medians.", "An element's sites are numbered in the order in which the structure lists them.", "Wavevectors q are in the reciprocal axes of the conventional cell.", "The remaining notes are on the crystal's structure and ground state.", "The gap in r²SCAN+rVV10 is typically 20 to 30% too narrow, by our tests."], "caution": "The crystal's structure or ground state is in some doubt; see the notes after the results.", "structure": {"cell": {"a": 19.129, "b": 6.564, "c": 12.688}, "sites": [["Sr", "8f", 0, 0.174, 0.1512], ["Sr", "16g", 0.1769, 0.1877, 0.8687], ["Al", "8d", 0.4153, 0, 0], ["As", "8f", 0, 0.2096, 0.3976], ["As", "16g", 0.1586, 0.2042, 0.6201]], "relaxed_in": "r²SCAN+rVV10", "starting_structure": "a measured one from the Crystallography Open Database"}, "values": {"conductivity_W_per_m_K": 1.8, "conductivity_by_axis_W_per_m_K": {"a": 1.7, "b": 1.6, "c": 2.1}, "isotopically_pure_conductivity_W_per_m_K": 1.8, "conductivity_in_100_nm_grains_W_per_m_K": 1.3, "conductivity_by_axis_within_one_100_nm_grain_W_per_m_K": {"a": 1.2, "b": 1.2, "c": 1.4}, "frequency_below_which_heat_is_carried_in_100_nm_grains_cm-1": {"50%": 45, "90%": 114}, "percent_of_heat_by_the_lowest_three_branches_in_100_nm_grains": 53, "lattice_thermal_diffusivity_mm2_per_s": 1.3, "isochoric_heat_capacity_MJ_per_m3_K": 1.38, "heat_carriers": {"median_free_path_nm": 32, "median_speed_km_per_s": 2.2, "median_lifetime_ps": 12, "percent_of_heat_capacity_that_carries_half_the_heat": 0.57}, "frequency_below_which_heat_is_carried_cm-1": {"50%": 36, "90%": 101}, "percent_of_heat_by_frequency_cm-1": {"0 to 20": 22, "20 to 40": 38, "40 to 60": 17, "60 to 80": 6, "80 to 100": 6, "100 to 120": 5, "120 to 140": 2, "over 140": 3}, "percent_of_heat_by_branch": {"1": 26, "2": 23, "3": 18, "4": 3, "5": 5, "6": 2, "7 to 84": 23}, "modes_that_carry_the_most_heat": [{"branch": 2, "at": "q = (0, 0, 1/5)", "equivalent_wavevectors": 2, "frequency_cm-1": 13, "speed_km_per_s": 2.5, "lifetime_ps": 170, "percent_of_heat": 4.9}, {"branch": 2, "at": "q = (0, 1/7, 0)", "equivalent_wavevectors": 2, "frequency_cm-1": 18, "speed_km_per_s": 2.5, "lifetime_ps": 85, "percent_of_heat": 3.6}, {"branch": 1, "at": "q = (0, 0, 1/5)", "equivalent_wavevectors": 2, "frequency_cm-1": 12, "speed_km_per_s": 2.2, "lifetime_ps": 150, "percent_of_heat": 3.5}, {"branch": 3, "at": "q = (0, 1/7, 1/5)", "equivalent_wavevectors": 4, "frequency_cm-1": 39, "speed_km_per_s": 4.1, "lifetime_ps": 17, "percent_of_heat": 3.1}, {"branch": 3, "at": "q = (1/3, 0, 1/5)", "equivalent_wavevectors": 4, "frequency_cm-1": 33, "speed_km_per_s": 4.0, "lifetime_ps": 20, "percent_of_heat": 2.9}, {"branch": 1, "at": "q = (1/3, 0, 0)", "equivalent_wavevectors": 2, "frequency_cm-1": 13, "speed_km_per_s": 2.2, "lifetime_ps": 110, "percent_of_heat": 2.9}, {"branch": 1, "at": "q = (1/3, 1/7, 0)", "equivalent_wavevectors": 4, "frequency_cm-1": 23, "speed_km_per_s": 2.4, "lifetime_ps": 46, "percent_of_heat": 2.8}, {"branch": 1, "at": "q = (1/3, 0, 1/5)", "equivalent_wavevectors": 4, "frequency_cm-1": 19, "speed_km_per_s": 2.4, "lifetime_ps": 49, "percent_of_heat": 2.6}], "heat_capacity_weighted_anharmonic_linewidth_percent_of_frequency": 1.4, "cubic_forces_at_classical_thermal_displacements_percent_of_harmonic": 19, "four_phonon_percent_of_heat_carrying_phonons_scattering": 6, "tunnelling_percent_of_conductivity": 12}, "ground_state": {"method": "r²SCAN+rVV10", "program": "dft", "energy_above_hull_meV_per_atom": 0, "magnetic_order": "none"}, "notes_on_the_results": {"notes": ["The conductivity would be 7% higher without four-phonon scattering, and unchanged in the relaxation-time approximation.", "Our own correction for the longest sound waves, which phono3py's mesh samples poorly, gives 15% of the conductivity.", "The grains' walls are taken to scatter every phonon. The conductivity in grains includes 0.21 W/(m K) of tunnelling, which was calculated again with the walls' scattering added to the modes' widths. The values by axis within one grain include tunnelling.", "Tunnelling isn't calculated again for the mean values without four-phonon scattering and with one isotope of each element, but is held at 0.21 W/(m K).", "By the fitted force constants, the lowest optical mode at Γ is 44 cm⁻¹, moving the atoms mostly along a, with 49% of its kinetic energy on Sr (28% on Sr2 and 21% on Sr1) and 46% on As (33% on As2 and 14% on As1); and the lowest mode of the waves that double the cell, at q = (0, 0, 1/2), is 28 cm⁻¹, moving the atoms mostly along a, with 52% of its kinetic energy on Sr (34% on Sr2 and 18% on Sr1) and 43% on As (29% on As2 and 14% on As1). Under 40 cm⁻¹ the fit can be off by tens of cm⁻¹, and can hide a weak instability. A mode can be low because its atoms are heavy, so these shares needn't show which atom is held most loosely.", "A separate calculation of its harmonic spectrum, by frozen waves, found no imaginary mode at its own wavevectors.", "The remaining notes are on the crystal's structure and ground state.", "Learned potentials relaxed some other structures of this formula and put them higher, and DFT didn't calculate them, so one may still be lower."]}, "run_times": {"this_property": ["Drawing of randomly displaced supercells: 2 s on 4 vCPUs (AMD EPYC).", "r²SCAN+rVV10 single point, 54 runs: from 21 s (140 atoms, 1 k-point) to 1.7 min (140 atoms, 2×2×2 k-mesh) on 16 vCPUs (AMD EPYC), summing to 40 min.", "r²SCAN DFPT permittivity and Born charges with their ground state (28 atoms, 45 k-points, further k-points of its own for the field's response): 3.3 min on 16 vCPUs (AMD EPYC).", "phono3py and FourPhonon, phonon Boltzmann transport with three-phonon scattering and randomly sampled four-phonon processes, after a fit of force constants to given forces (28 atoms, 210 three-phonon q-points): 4.5 min on 16 vCPUs (Intel Xeon).", "Together these used 13 vCPU-hours."]}}